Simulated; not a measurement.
{"formula": "CdTe", "space_group": "F-43m", "property": "relaxed structure and ground state", "method": {"name": "MS2", "program": "VASP 6.6.1", "in_general": "The crystal is relaxed with density functional theory in VASP, a plane-wave PAW code, using MS2, a meta-GGA functional, with spin. DFT starts from a learned potential's guess (PET-MAD or PET-OMat) where that lies near the starting structure, and from the starting structure too where the guess goes far. A few collinear magnetic orders are tried wherever a moment survives, and the relaxation keeps the starting symmetry unless such an order lowers it. All this is at 0 K, for perfectly ordered crystals, without zero-point energy, spin–orbit coupling, a Hubbard U or long-range dispersion forces. VASP gives the energies, forces and stresses, and our own optimiser moves the atoms and the cell, with the stress corrected for the finite cutoff. In our tests, runs on one structure settled in states up to 0.17 eV per atom apart, and volumes were up to 8% too small.", "caveats": ["Spin–orbit coupling, which is left out, may narrow this gap. In our tests on 257 tellurides, pooled over methods from PBE and r²SCAN to hybrids and G₀W₀, it took 0.2 eV off the gap in the median, and up to 0.6."]}, "values": {"volume_Å3_per_atom": 34.43, "density_g_per_cm3": 5.79, "formation_energy_eV_per_atom": -0.402, "band_gap_eV": 1.0, "least_direct_gap_eV": 1.0, "magnetic_order": "none"}, "structure": {"cell": {"a": 6.506}, "sites": [["Cd", "4a", 0, 0, 0], ["Te", "4c", 0.25, 0.25, 0.25]], "relaxed_in": "MS2", "starting_structure": "a measured one from the Crystallography Open Database", "before_relaxation": {"space_group": "F-43m", "cell": {"a": 6.48}, "sites": [["Cd", "4a", 0, 0, 0], ["Te", "4c", 0.25, 0.25, 0.25]]}}, "measured": ["Measured at an unlisted temperature: a = 6.480 Å (Wyckoff, Crystal Structures, volume 1, 1963; COD 9008840). The relaxed volume is 1.2% larger."], "notes_on_the_results": {"notes": ["Relaxed CdTe: space group F-43m, 2 atoms in the primitive cell, 34.43 Å³ per atom, 5.79 g/cm³", "Neighbours: Cd has 4 Te at 2.82 Å [CdTe₄ tetrahedron]. Te has 4 Cd at 2.82 Å.", "Formation energy: −0.402 eV per atom, from hcp Cd (space group P6_3/mmc) and trigonal Te (space group P3_121).", "Magnetism: no moments survive from a start with parallel spins.", "Band gap (MS2): 1.00 eV, direct, at Γ. Spin–orbit coupling, which is left out, may narrow this gap. In our tests on 257 tellurides, pooled over methods from PBE and r²SCAN to hybrids and G₀W₀, it took 0.2 eV off the gap in the median, and up to 0.6."]}, "run_times": {"this_calculation": ["VASP, MS2 single point, 3 runs (2 atoms): from 27 s (4×4×4 k-mesh, spin-polarised, light settings) to 46 s (864 k-points) on 4 vCPUs (AMD EPYC), summing to 1.7 min.", "The learned potential PET-OMat, finite-difference Hessian to precondition DFT's relaxation (2 atoms): 8 s on 4 vCPUs (Intel Xeon).", "VASP, MS2 relaxation (2 atoms, 5×5×5 k-mesh, 3 steps): 68 s on 4 vCPUs (AMD EPYC).", "VASP, MS2 single point with band energies (2 atoms, 7×7×7 k-mesh, bands at 74 k-points): 81 s on 4 vCPUs (AMD EPYC).", "Together these used 17 vCPU-minutes."]}}